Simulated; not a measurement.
{"formula": "Ca4PtN", "space_group": "C2/c", "property": "Bader charges", "method": {"name": "r²SCAN, with Bader's analysis of the density", "program": "our DFT code", "known_error": "In our tests on over 100 crystals, our DFT code's and VASP's mean charges of an element differed by 0.01 e in the median, and by about 0.3 e at most, in perchlorates, where our DFT code's match a calculation with all the electrons."}, "notes": ["Sites are numbered by element in the order of the structure's list, and are given only where an element's atoms differ by 0.05 e or more.", "A Bader charge is not an oxidation state: in a salt it's usually smaller, and in an alloy it also counts how the atoms share the space.", "Our own script averages the atoms' charges, and gives any maximum of the density on a bond between two like atoms of a non-metal or metalloid to those atoms.", "Electrons between the atoms, as in an electride, count as an atom's unless the density has a maximum there.", "The values leave out spin–orbit coupling."], "values": {"mean_charges_e": {"Ca": 1.24, "Pt": -2.83, "N": -2.11}, "charges_of_unlike_sites_e": {"Ca1": 1.13, "Ca2": 1.35}, "mean_basin_volumes_Å3": {"Ca": 17.4, "Pt": 54.7, "N": 23.6}}, "structure": {"cell": {"a": 8.405, "b": 13.984, "c": 6.284, "beta": 126.75}, "sites": [["Ca", "8f", 0.1376, 0.1974, 0.1446], ["Ca", "8f", 0.2381, 0.0341, 0.7128], ["Pt", "4e", 0, 0.6329, 0.25], ["N", "4e", 0, 0.0714, 0.25]], "relaxed_in": "r²SCAN", "starting_structure": "a calculated one from the Alexandria database"}, "ground_state": {"method": "r²SCAN", "program": "our DFT code", "energy_above_hull_meV_per_atom": 93, "magnetic_order": "none"}, "run_times": {"this_property": ["Our DFT code, r²SCAN single point with Bader charges (12 atoms, 324 k-points): 19 s on 16 vCPUs (Intel Xeon)."]}}